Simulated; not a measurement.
{"material": "amorphous Mg₀.₈Ba₀.₂O₁ on monolayer WS₂", "family": "amorphous insulators on monolayer channels", "design": {"channel": "WS2", "host": "Mg", "guest": "Ba", "share": 0.2, "nitrogen": 0}, "what": "one periodic stack of amorphous Mg₀.₈Ba₀.₂O₁ and monolayer WS₂, with two interfaces", "formula": "Ba13Mg52W12H8O69S24", "method": "A stack is periodic, with one perfect trigonal prismatic sheet of 12 formula units between the two faces of a film of the insulator. The film was melted and quenched alone by the learned potential PET-MAD, with every mass set to 25 u, and four hydrogens on each face, which extra anions balance (two H₂O in an oxide). Restraints kept it within 21 Å, the anions apart, and each hydrogen on an anion near its face. That potential, with D3's dispersion, laid the sheet on the film and set the stack's height. Then r²SCAN+rVV10 relaxed its atoms for up to about eight steps at Γ, and r²SCAN at one other k-point lined up the sheet and the film's middle by the potentials at their atoms. The insulator's edges are medians over 6 cells of the glass alone, which PET-MAD quenched and r²SCAN relaxed. They are from PBE0 with 1/ε∞ of exact exchange, in one snapshot of PET-MAD's zero-point and 300 K vibrations. The sheet is cut from the 2H crystal, as r²SCAN+rVV10 relaxes that. Its edges are the free sheet's in HSE06, each moved as spin–orbit coupling moves r²SCAN's. The code is our DFT code, but for the crystal, the spin–orbit shifts and the glass's ε∞, which are VASP's.", "check_against_measurements": {"summary": "This method failed its check, against 20 barriers for holes by photoemission on MoS₂ and WS₂ of one or more layers. A change of insulator was 1.31 eV off (root mean square), where 0.5 was allowed and predicting no change gives 1.28. The values were 1.0 eV off, and the worst, one each of TiO₂ and ZnO, 2.5 eV. Three changes of channel on silica were 0.95 eV off, against 0.57. Six conduction edges by internal photoemission were from 0.4 eV too low to 1.4 eV too high. These figures are from before hydrogen was tethered to the anions in the melt. The channel's gap, which the barrier for electrons subtracts, is unchecked, as are the density, the permittivity and the bonds.", "properties": {}}, "caveats": ["The barriers rest on the dipoles of the film's faces, which the potential and the assumed amount of hydrogen set, and the standard errors leave that out. The potential feels no long-range field, and nothing keeps a film unpolarised. So a stack's barriers are for the film's middle, between faces whose own can differ by 2 eV. An insulator that is grown on a sheet may meet it quite differently, and its screening of the sheet's gap isn't included.", "A stack has a gap if r²SCAN gives it over 0.3 eV at its one k-point. The others are averaged in, and the mean is unsound if they are the majority.", "By our own rule, a cell is partly crystallised if its cations' strongest Bragg peak is over half a perfect crystal's. Glassy ones have 0.15 to 0.4 of it, and some lie between.", "The hybrid's gaps of these glasses can miss those of real films by about 2 eV either way. Silica's is 9.9 eV against a measured 8.9 (Afanas'ev and Stesmans, 2000).", "The quick quench leaves defects in some films, such as molecules of water, or silicon with under four anions."], "this_stack": {"electron_barrier_ev": 3.548, "hole_barrier_ev": -0.246, "r2scan_gap_at_one_k_point_ev": 0.2}, "mean_of_all_stacks": {"electron_barrier_ev": 3.209, "hole_barrier_ev": 0.093, "percent_with_a_gap": 75.0}, "partly_crystallised": false, "strongest_bragg_peak_of_the_cations": 0.181, "closest_pair_across_without_hydrogen": {"atoms": "S–O", "angstrom": 2.89}, "hydrogens_on_no_anion": 0, "oxygens_with_two_or_more_hydrogens": 0, "quench_ps": 15.3, "structure_from_learned_potential": {"lattice_angstrom": [[10.97, 0.0, 0.0], [-5.485, 9.5, 0.0], [0.0, 0.0, 27.064]], "sites_fractional": [["W", 0.1733, 0.6655, 0.0536], ["S", 0.8397, 0.3313, 0.9981], ["S", 0.8402, 0.3341, 0.1126], ["W", 0.3404, 0.0024, 0.0533], ["S", 0.0055, 0.6654, 0.9962], ["S", 0.0094, 0.6671, 0.1102], ["W", 0.1735, 0.1671, 0.0544], ["S", 0.8398, 0.8334, 0.9968], ["S", 0.8404, 0.8329, 0.112], ["W", 0.3399, 0.5, 0.0541], ["S", 0.0064, 0.1664, 0.9971], ["S", 0.0073, 0.1671, 0.1126], ["W", 0.5085, 0.8338, 0.0543], ["S", 0.172, 0.4983, 0.9962], ["S", 0.1744, 0.5016, 0.1117], ["W", 0.5052, 0.3326, 0.054], ["S", 0.173, 0.0007, 0.996], ["S", 0.1745, 0.0004, 0.1119], ["W", 0.6728, 0.6667, 0.0543], ["S", 0.3393, 0.3332, 0.9964], ["S", 0.3397, 0.334, 0.1122], ["W", 0.8405, 0.0004, 0.0548], ["S", 0.507, 0.6668, 0.9966], ["S", 0.5061, 0.6671, 0.1121], ["W", 0.6725, 0.166, 0.0549], ["S", 0.3405, 0.8325, 0.9972], ["S", 0.3405, 0.836, 0.1102], ["W", 0.8397, 0.4992, 0.0542], ["S", 0.5084, 0.1679, 0.9961], ["S", 0.5054, 0.1667, 0.1119], ["W", 0.0075, 0.834, 0.0539], ["S", 0.6735, 0.4998, 0.9964], ["S", 0.6718, 0.499, 0.1111], ["W", 0.0072, 0.333, 0.0548], ["S", 0.6744, 0.0006, 0.9969], ["S", 0.6731, 0.9999, 0.1126], ["Ba", 0.4646, 0.0379, 0.6648], ["O", 0.9454, 0.1363, 0.6112], ["Mg", 0.2136, 0.6011, 0.2551], ["Mg", 0.4675, 0.7569, 0.4705], ["O", 0.4277, 0.7142, 0.5539], ["Mg", 0.4154, 0.279, 0.3934], ["O", 0.3475, 0.3959, 0.8215], ["Mg", 0.9363, 0.7108, 0.4231], ["O", 0.2701, 0.5628, 0.6426], ["Mg", 0.2669, 0.9404, 0.415], ["Ba", 0.3295, 0.2684, 0.6037], ["O", 0.4454, 0.105, 0.2473], ["O", 0.7293, 0.2827, 0.3141], ["O", 0.7995, 0.9236, 0.8002], ["Mg", 0.9953, 0.5793, 0.6069], ["Mg", 0.0382, 0.7589, 0.3063], ["O", 0.4694, 0.201, 0.7486], ["O", 0.8674, 0.4661, 0.7822], ["Mg", 1.0, 0.4531, 0.4925], ["Ba", 0.2238, 0.829, 0.5284], ["Mg", 0.8583, 0.2983, 0.7528], ["O", 0.4546, 0.1241, 0.4229], ["O", 0.486, 0.9157, 0.7943], ["Mg", 0.9184, 0.4437, 0.3142], ["O", 0.7204, 0.5292, 0.6902], ["O", 0.1221, 0.8829, 0.2372], ["Mg", 0.2694, 0.1501, 0.7299], ["O", 0.5159, 0.5392, 0.6028], ["Mg", 0.3988, 0.2426, 0.8169], ["Ba", 0.4064, 0.9392, 0.8827], ["O", 0.039, 0.5983, 0.27], ["O", 0.5476, 0.7849, 0.3992], ["O", 0.3523, 0.8337, 0.4439], ["Mg", 0.5348, 0.9781, 0.4068], ["Mg", 0.5567, 0.1139, 0.7891], ["O", 0.7614, 0.1043, 0.4086], ["Mg", 0.5917, 0.9021, 0.5655], ["Mg", 0.7991, 0.8427, 0.4889], ["O", 0.0231, 0.3468, 0.3309], ["Mg", 0.469, 0.6752, 0.6285], ["O", 0.9466, 0.049, 0.5002], ["Mg", 0.8941, 0.5843, 0.727], ["Mg", 0.0211, 0.2437, 0.2708], ["Mg", 0.5983, 0.8295, 0.8085], ["O", 0.9695, 0.7839, 0.7322], ["O", 0.1889, 0.0575, 0.6682], ["Mg", 0.7247, 0.3589, 0.8386], ["O", 0.7186, 0.9214, 0.3184], ["Mg", 0.1865, 0.6251, 0.6918], ["Mg", 0.7592, 0.0786, 0.6355], ["O", 0.6042, 0.3372, 0.507], ["O", 0.3233, 0.7718, 0.215], ["Ba", 0.0051, 0.8511, 0.8208], ["O", 0.6301, 0.8672, 0.6365], ["Mg", 0.9956, 0.2206, 0.546], ["Mg", 0.3719, 0.0408, 0.3155], ["O", 0.1858, 0.906, 0.3473], ["Mg", 0.411, 0.1929, 0.4889], ["O", 0.5697, 0.4733, 0.3744], ["O", 0.7477, 0.1948, 0.8098], ["O", 0.2768, 0.0795, 0.54], ["O", 0.5252, 0.7277, 0.8731], ["O", 0.2363, 0.582, 0.7563], ["Mg", 0.311, 0.9432, 0.2137], ["Mg", 0.1314, 0.064, 0.3387], ["O", 0.6435, 0.4715, 0.2635], ["O", 0.7671, 0.2028, 0.6892], ["O", 0.4979, 0.9722, 0.3358], ["O", 0.8234, 0.1177, 0.247], ["O", 0.906, 0.5542, 0.4675], ["O", 0.1629, 0.4064, 0.2298], ["O", 0.0174, 0.2003, 0.8689], ["O", 0.0559, 0.0888, 0.2773], ["Mg", 0.6625, 0.504, 0.6199], ["Mg", 0.8639, 0.9373, 0.277], ["O", 0.0036, 0.0689, 0.3893], ["Mg", 0.5829, 0.6262, 0.4152], ["O", 0.2607, 0.8227, 0.7068], ["O", 0.1955, 0.776, 0.835], ["Ba", 0.7492, 0.794, 0.7151], ["O", 0.2844, 0.2399, 0.4481], ["Mg", 0.6953, 0.2637, 0.5525], ["Mg", 0.773, 0.5286, 0.5198], ["Mg", 0.2442, 0.5406, 0.5714], ["O", 0.446, 0.5653, 0.4708], ["Mg", 0.5419, 0.6102, 0.5362], ["O", 0.2002, 0.1054, 0.7978], ["O", 0.8592, 0.7593, 0.29], ["Ba", 0.0801, 0.5059, 0.8399], ["O", 0.5474, 0.6536, 0.7734], ["Ba", 0.3857, 0.4109, 0.2812], ["O", 0.6269, 0.0852, 0.5854], ["Mg", 0.2964, 0.7817, 0.7737], ["Mg", 0.7927, 0.0893, 0.4789], ["O", 0.5163, 0.1883, 0.8504], ["Mg", 0.7672, 0.3656, 0.6586], ["Mg", 0.6974, 0.0905, 0.3108], ["O", 0.354, 0.6261, 0.3058], ["Mg", 0.5984, 0.2802, 0.2676], ["Mg", 0.5333, 0.3709, 0.7078], ["Mg", 0.1158, 0.8573, 0.6821], ["Mg", 0.1522, 0.2471, 0.8144], ["Mg", 0.5235, 0.5631, 0.8389], ["Mg", 0.0944, 0.0637, 0.4536], ["O", 0.0146, 0.2611, 0.7715], ["Mg", 0.2577, 0.3904, 0.4742], ["O", 0.9778, 0.5055, 0.6764], ["Ba", 0.0905, 0.3055, 0.6808], ["O", 0.0931, 0.5635, 0.55], ["O", 0.6529, 0.8998, 0.4978], ["Mg", 0.7849, 0.926, 0.3861], ["Mg", 0.7332, 0.5792, 0.327], ["Mg", 0.8669, 0.1155, 0.8172], ["O", 0.0949, 0.3955, 0.4408], ["O", 0.1952, 0.3592, 0.5432], ["O", 0.7874, 0.7655, 0.4226], ["O", 0.7485, 0.6889, 0.5338], ["O", 0.8623, 0.4567, 0.8919], ["O", 0.6619, 0.51, 0.8515], ["Mg", 0.5155, 0.8016, 0.3282], ["O", 0.8541, 0.2633, 0.5142], ["Mg", 0.3602, 0.503, 0.7573], ["Ba", 0.727, 0.3397, 0.4154], ["Mg", 0.987, 0.2386, 0.3918], ["Ba", 0.8614, 0.6331, 0.2133], ["O", 0.3345, 0.1977, 0.3318], ["O", 0.0703, 0.7764, 0.6154], ["O", 0.0965, 0.8843, 0.4527], ["O", 0.9097, 0.592, 0.3592], ["Ba", 0.2053, 0.6079, 0.3811], ["O", 0.797, 0.4563, 0.5876], ["O", 0.3435, 0.354, 0.7116], ["O", 0.5579, 0.2972, 0.6425], ["Ba", 0.0112, 0.9488, 0.5845], ["H", 0.1551, 0.3936, 0.1946], ["H", 0.4117, 0.7845, 0.2037], ["H", 0.7958, 0.128, 0.2143], ["H", 0.1084, 0.9632, 0.2437], ["H", 0.0194, 0.18, 0.9032], ["H", 0.5682, 0.7486, 0.9051], ["H", 0.8443, 0.4175, 0.9244], ["H", 0.7127, 0.5275, 0.8822]]}, "structure_after_r2scan": {"lattice_angstrom": [[10.97, 0.0, 0.0], [-5.485, 9.5, 0.0], [0.0, 0.0, 27.064]], "sites_fractional": [["W", 0.2299, 0.634, 0.0494], ["S", 0.8979, 0.3013, 0.9921], ["S", 0.8969, 0.301, 0.1077], ["W", 0.3983, 0.968, 0.0489], ["S", 0.0629, 0.6336, 0.9911], ["S", 0.0641, 0.6343, 0.1076], ["W", 0.231, 0.135, 0.0495], ["S", 0.8973, 0.8013, 0.9913], ["S", 0.8974, 0.8027, 0.1064], ["W", 0.3974, 0.4676, 0.0492], ["S", 0.0647, 0.1353, 0.9915], ["S", 0.0642, 0.1344, 0.1079], ["W", 0.5653, 0.801, 0.0488], ["S", 0.2299, 0.4672, 0.9913], ["S", 0.2313, 0.4683, 0.1072], ["W", 0.5634, 0.3012, 0.0492], ["S", 0.2299, 0.9679, 0.9915], ["S", 0.2325, 0.968, 0.107], ["W", 0.73, 0.6337, 0.0493], ["S", 0.3971, 0.3011, 0.991], ["S", 0.3972, 0.3014, 0.1075], ["W", 0.8978, 0.9693, 0.0492], ["S", 0.5642, 0.6332, 0.9911], ["S", 0.5639, 0.6345, 0.1073], ["W", 0.7303, 0.1343, 0.0494], ["S", 0.3973, 0.7991, 0.9917], ["S", 0.3991, 0.8012, 0.1065], ["W", 0.8967, 0.468, 0.0494], ["S", 0.5652, 0.1358, 0.9909], ["S", 0.5634, 0.1342, 0.1073], ["W", 0.0643, 0.8007, 0.0494], ["S", 0.7304, 0.4677, 0.9912], ["S", 0.7293, 0.4666, 0.1073], ["W", 0.0641, 0.3008, 0.0497], ["S", 0.7313, 0.9688, 0.9909], ["S", 0.7304, 0.9677, 0.1073], ["Ba", 0.4449, 0.0411, 0.6648], ["O", 0.9315, 0.1447, 0.6127], ["Mg", 0.2077, 0.6243, 0.2544], ["Mg", 0.4521, 0.7661, 0.4719], ["O", 0.4133, 0.7202, 0.5539], ["Mg", 0.4026, 0.2943, 0.3945], ["O", 0.3312, 0.3992, 0.826], ["Mg", 0.918, 0.7173, 0.4274], ["O", 0.2558, 0.5714, 0.6442], ["Mg", 0.2521, 0.9494, 0.4146], ["Ba", 0.308, 0.2697, 0.6055], ["O", 0.4325, 0.1268, 0.2487], ["O", 0.7164, 0.3036, 0.3187], ["O", 0.7836, 0.927, 0.8038], ["Mg", 0.9768, 0.5823, 0.6096], ["Mg", 0.0218, 0.7606, 0.318], ["O", 0.449, 0.2024, 0.7522], ["O", 0.8465, 0.4687, 0.7861], ["Mg", 0.9866, 0.4619, 0.4939], ["Ba", 0.1982, 0.8296, 0.5285], ["Mg", 0.8349, 0.2993, 0.7553], ["O", 0.4395, 0.1332, 0.4211], ["O", 0.4668, 0.9146, 0.7978], ["Mg", 0.9108, 0.4566, 0.3175], ["O", 0.7013, 0.5324, 0.693], ["O", 0.0913, 0.9214, 0.2137], ["Mg", 0.249, 0.1525, 0.7318], ["O", 0.4974, 0.5414, 0.6031], ["Mg", 0.3765, 0.2406, 0.8197], ["Ba", 0.3872, 0.9332, 0.8843], ["O", 0.0351, 0.6195, 0.2747], ["O", 0.5317, 0.7946, 0.3977], ["O", 0.3355, 0.8405, 0.4433], ["Mg", 0.5208, 0.9862, 0.407], ["Mg", 0.5351, 0.1132, 0.7918], ["O", 0.7512, 0.1153, 0.4074], ["Mg", 0.5759, 0.9102, 0.566], ["Mg", 0.7818, 0.8525, 0.4899], ["O", 0.0153, 0.36, 0.3319], ["Mg", 0.4547, 0.6804, 0.6291], ["O", 0.9322, 0.0581, 0.4999], ["Mg", 0.8752, 0.5857, 0.7296], ["Mg", 0.0105, 0.2622, 0.2702], ["Mg", 0.5818, 0.83, 0.8103], ["O", 0.9517, 0.786, 0.7352], ["O", 0.1668, 0.0604, 0.6704], ["Mg", 0.7035, 0.3585, 0.8424], ["O", 0.7155, 0.9397, 0.3172], ["Mg", 0.1713, 0.6312, 0.6938], ["Mg", 0.7442, 0.0837, 0.6375], ["O", 0.5899, 0.3444, 0.5074], ["O", 0.2956, 0.7964, 0.2111], ["Ba", 0.9872, 0.8588, 0.8222], ["O", 0.6166, 0.8716, 0.637], ["Mg", 0.9805, 0.2281, 0.5473], ["Mg", 0.3752, 0.0692, 0.3195], ["O", 0.1819, 0.9277, 0.3441], ["Mg", 0.396, 0.1979, 0.49], ["O", 0.5577, 0.4874, 0.3733], ["O", 0.726, 0.1956, 0.813], ["O", 0.2696, 0.0832, 0.5427], ["O", 0.5162, 0.7335, 0.8772], ["O", 0.2206, 0.5868, 0.7589], ["Mg", 0.2843, 0.9684, 0.2177], ["Mg", 0.1249, 0.0834, 0.3364], ["O", 0.643, 0.4897, 0.2604], ["O", 0.746, 0.2044, 0.6918], ["O", 0.4946, 0.9905, 0.3353], ["O", 0.8115, 0.1634, 0.2491], ["O", 0.8917, 0.5648, 0.4717], ["O", 0.1512, 0.4282, 0.2294], ["O", 0.998, 0.2087, 0.8717], ["O", 0.0444, 0.1053, 0.2748], ["Mg", 0.6399, 0.5031, 0.623], ["Mg", 0.8618, 0.9429, 0.2807], ["O", 0.9927, 0.0795, 0.3872], ["Mg", 0.5702, 0.639, 0.4148], ["O", 0.2431, 0.8285, 0.7093], ["O", 0.1762, 0.778, 0.8383], ["Ba", 0.7312, 0.7928, 0.716], ["O", 0.2697, 0.2468, 0.4494], ["Mg", 0.6816, 0.2701, 0.5533], ["Mg", 0.7566, 0.537, 0.5231], ["Mg", 0.2285, 0.5466, 0.5728], ["O", 0.4322, 0.5742, 0.4702], ["Mg", 0.5253, 0.6144, 0.5367], ["O", 0.1785, 0.1086, 0.8], ["O", 0.8577, 0.7681, 0.2922], ["Ba", 0.0589, 0.5063, 0.8388], ["O", 0.5346, 0.653, 0.7771], ["Ba", 0.3834, 0.4296, 0.2796], ["O", 0.6146, 0.0936, 0.5873], ["Mg", 0.2769, 0.7859, 0.7758], ["Mg", 0.7796, 0.0999, 0.4787], ["O", 0.4926, 0.1856, 0.8546], ["Mg", 0.7475, 0.3666, 0.6606], ["Mg", 0.697, 0.1138, 0.3153], ["O", 0.3537, 0.6478, 0.301], ["Mg", 0.5968, 0.2982, 0.2668], ["Mg", 0.5136, 0.3726, 0.711], ["Mg", 0.0965, 0.8608, 0.6843], ["Mg", 0.134, 0.2526, 0.8165], ["Mg", 0.5115, 0.564, 0.8428], ["Mg", 0.0775, 0.0711, 0.4524], ["O", 0.9951, 0.2676, 0.7746], ["Mg", 0.2438, 0.3977, 0.4757], ["O", 0.96, 0.5078, 0.6795], ["Ba", 0.0736, 0.3139, 0.683], ["O", 0.0753, 0.5669, 0.5527], ["O", 0.6368, 0.9117, 0.4974], ["Mg", 0.7744, 0.9383, 0.3863], ["Mg", 0.7223, 0.5842, 0.3271], ["Mg", 0.848, 0.1191, 0.8193], ["O", 0.0839, 0.4064, 0.4415], ["O", 0.1812, 0.3657, 0.5443], ["O", 0.7733, 0.7774, 0.4235], ["O", 0.7329, 0.6992, 0.5346], ["O", 0.8362, 0.4201, 0.8997], ["O", 0.6501, 0.5127, 0.8616], ["Mg", 0.5117, 0.8208, 0.3263], ["O", 0.8397, 0.272, 0.5143], ["Mg", 0.3451, 0.5078, 0.7605], ["Ba", 0.7132, 0.3497, 0.4186], ["Mg", 0.9765, 0.2498, 0.3925], ["Ba", 0.8753, 0.6554, 0.2144], ["O", 0.3251, 0.22, 0.3318], ["O", 0.0493, 0.7794, 0.6175], ["O", 0.0821, 0.8934, 0.4516], ["O", 0.8981, 0.6011, 0.3636], ["Ba", 0.2103, 0.6156, 0.3823], ["O", 0.7774, 0.4602, 0.5903], ["O", 0.3246, 0.3574, 0.7153], ["O", 0.5364, 0.2997, 0.6458], ["Ba", 0.9882, 0.9508, 0.587], ["H", 0.1462, 0.4126, 0.1943], ["H", 0.3928, 0.822, 0.2072], ["H", 0.7749, 0.1664, 0.2172], ["H", 0.0817, 0.9959, 0.2305], ["H", 0.0049, 0.1744, 0.9035], ["H", 0.5866, 0.7693, 0.9027], ["H", 0.831, 0.3357, 0.9123], ["H", 0.6862, 0.5181, 0.8944]]}, "definitions": "The barrier for holes is the channel's valence edge less the insulator's, and that for electrons is the insulator's conduction edge less the channel's. By our own rule, the glass's valence edge passes over one filled level for every 20 anions, which in oxides usually puts it 0.2 to 0.7 eV under the highest, and with nitrogen can put it further. Its conduction edge passes over up to as many empty levels that are spread over fewer than ten atoms.", "run_times": ["r²SCAN and HSE06 on the channel in our DFT code, 2 runs (3 to 12 atoms): 22 to 28 s each on 16 vCPUs (AMD EPYC, Intel Xeon).", "melt, quench and vibrations of the glass with PET-MAD, 6 runs (120 atoms): 1,067 to 2,972 s each on 4 vCPUs (AMD EPYC, Intel Xeon).", "r²SCAN relaxation of the glass in our DFT code, 6 runs (120 atoms): 136 to 436 s each on 16 vCPUs (AMD EPYC, Intel Xeon).", "levels of the glass in our DFT code, once with HSE06 and twice with dielectric-dependent PBE0, 6 runs (120 atoms): 425 to 1,077 s each on 16 vCPUs (AMD EPYC, Intel Xeon).", "melt and quench of the film with PET-MAD, 16 runs (142 atoms): 2,231 to 6,253 s each on 4 vCPUs (AMD EPYC).", "relaxation of the sheet on the film with PET-MAD and D3, 16 runs (178 atoms): 315 to 728 s each on 4 vCPUs (AMD EPYC).", "r²SCAN+rVV10 relaxation of the stack in our DFT code, 16 runs (178 atoms): 97 to 326 s each on 16 vCPUs (AMD EPYC, Intel Xeon)."]}